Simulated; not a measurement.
{"material": "amorphous SrTiO₃", "defect": "Ta in place of Ti", "method": "These results are calculated by density functional theory, in the hybrid HSE06 unless a key names another functional. The film is modelled by 6 periodic cells, with no surface, which were chosen from 8 for a low energy and a wide gap. First the learned potential PET-MAD-S 1.6 quenched them from the melt at about 60 K/ps, with springs to keep hot anions from pairing. r²SCAN then aged each by keeping whichever of over 100 local disturbances lowered it, and r²SCAN+rVV10 relaxed it to zero stress. Plain r²SCAN then relaxed its atoms once more. Each site is a random Ti atom of a cell. The film only relaxes about the defect, and isn't melted or annealed with it, so an impurity that was there during growth may be bonded otherwise. Our plane-wave PAW DFT code relaxed each charge at fixed volume and spin, first in r²SCAN (500 eV) from distorted starts and from the neighbouring charges' structures, and then in HSE06 (450 eV) from the best of those, at Γ. Spin–orbit coupling and zero-point motion are left out. Charged cells have Kumagai and Oba's correction, and vertical levels that of Gake et al., both in our own code, with the film's dielectric constants from perturbation theory in r²SCAN, at Γ in one to three of its cells.", "known_error": "In our tests, mostly on vacancies, H and main-group guests in oxides and nitrides, a site's thermodynamic level in HSE06 moved by 0.05 eV in VASP at the same structures (root mean square), by 0.2 in a cell four times as large, and by 0.2 with 60% more starts, which moved a mean of six sites by 0.1. Most hardly moved, and a few by 1 eV or more. Those starts moved HSE06's vertical levels by 0.4 eV, and formation energies in both HSE06 and r²SCAN by 0.2, apart from two sites in Si₃N₄. Where we compared them, HSE06's gaps of such cells lay from about 1.5 eV under measured ones (SiO₂ and AlN) to about 1 over (Nb₂O₅), so whether a level near an edge is in a real film's gap isn't settled.", "check_against_measurements": "In HSE06, eleven vertical levels in amorphous oxides were 0.9 eV from measured absorption, photoemission and detrapping energies (root mean square), which misses our bar of 0.6, though an absorption also has the attraction that these leave out. The error in a change was 1.2 eV, against 2.1 for predicting none. HSE06's thermodynamic levels in two silicate glasses failed against redox potentials in melts: under 80% of pairs were in order, and changes were worse than predicting none. A melt compensates each charge and these cells don't, and the errors follow the defect's charge, by about 1 eV for each unit.", "definitions": "A level is the Fermi level at which two relaxed charges are equal in energy, whatever barrier lies between them. A vertical level keeps the atoms of its first charge, and has no attraction between electron and hole. Each method's edges are its own highest filled and lowest empty levels of the same cell with nothing added. They can be tail states, and they and the film's own traps can lie on the miscoordinated atoms that a fast quench leaves. U is the level at which a charge gains an electron less that at which it loses one. It is given only at sites where every carrier is on or beside the defect, and the spin on the Ta changes in both steps with no bond between anions made or broken, so its mean needn't be the difference of the mean levels. A carrier counts as spread if under about half of it lies in a sphere of 15 atoms' volume. So small a cell can't hold a shallow, hydrogen-like state. A state with no unpaired electron is spin-restricted. Each method has its own state of each charge, which is the lowest that it found, except that one with a spread carrier has to be 0.7 eV lower to count, and one with a carrier trapped elsewhere 0.5 eV. Charges that weren't tried can be lower, as the film itself can trap further carriers. A bond is any contact within 0.45 Å of the covalent radii's sum that no third atom bridges at over 80°. Formation energies have the Fermi level at the method's own valence edge, and exchange atoms with bcc Ta and ω-Ti. They leave out what the glass itself gained, where undoing the defect shows a gain. If the Ta held all the change, its formal valence would be the charge plus 4. An atom's spin or share is that in its Voronoi cell.", "charges_tried": ["+1", "0", "−1"], "site": "6 of 6", "place_angstrom": [6.66, 7.31, 10.78], "bonds_of_the_Ti_that_was_there_in_r2scan": "O at 1.74, O at 1.78, O at 1.87, O at 1.91 Å", "the_host_cells_atoms_by_number_of_bonds_in_r2scan": {"O": {"3": 15, "4": 42, "5": 6}, "Sr": {"6": 11, "7": 8, "8": 1, "9": 1}, "Ti": {"4": 4, "5": 14, "6": 3}}, "structure_before_relaxing_made_from_the_r2scan_host": {"lattice_angstrom": [[11.464, -0.147, -0.447], [-0.154, 11.948, -0.421], [-0.447, -0.413, 11.428]], "positions_angstrom": {"O1": [4.31, 3.38, 9.36], "O2": [9.69, 2.87, 1.45], "O3": [8.08, 9.52, 4.26], "O4": [0.43, 6.87, 7.25], "O5": [6.58, 5.36, 3.87], "O6": [7.07, 0.87, 1.46], "O7": [7.52, 3.92, 6.36], "O8": [5.19, -0.93, 2.92], "O9": [7.19, 2.65, 3.82], "O10": [8.88, 6.12, 5.21], "O11": [7.05, 2.69, 9.05], "O12": [3.0, 1.27, 5.42], "O13": [4.78, 1.73, 2.46], "O14": [0.93, 8.01, 1.34], "O15": [8.18, -0.38, 10.66], "O16": [4.66, 0.26, 7.65], "O17": [10.14, 4.43, 7.77], "O18": [1.79, -0.39, 3.72], "O19": [7.83, 6.13, 10.12], "O20": [3.42, 10.36, 5.35], "O21": [0.75, 3.83, 2.87], "O22": [0.67, 9.39, 8.2], "O23": [5.13, 7.46, 9.71], "O24": [3.5, 4.39, 2.93], "O25": [7.54, 9.97, 1.96], "O26": [10.21, 2.98, 10.03], "O27": [7.76, 8.87, 10.9], "O28": [2.24, 0.09, 9.33], "O29": [3.18, 11.22, 0.6], "O30": [6.79, 10.86, 7.37], "O31": [3.06, 5.73, 0.04], "O32": [0.88, 8.82, 4.51], "O33": [1.3, 3.81, 8.76], "O34": [4.83, 3.07, 6.74], "O35": [3.97, 6.83, 6.81], "O36": [10.84, 1.75, 5.72], "O37": [5.46, 8.34, 3.36], "O38": [3.59, 8.27, 0.69], "O39": [1.95, 7.58, 9.74], "O40": [10.67, 0.25, 8.13], "O41": [9.93, 7.79, 8.66], "O42": [2.42, 6.94, 3.24], "O43": [9.62, 3.89, 3.94], "O44": [1.74, 13.85, 0.25], "O45": [2.19, 4.71, 5.31], "O46": [6.28, 3.77, 1.0], "O47": [10.16, 11.2, 3.99], "O48": [0.96, -0.41, 6.83], "O49": [0.28, 11.16, 10.4], "O50": [0.02, 6.1, 3.89], "O51": [5.96, 10.94, -0.27], "O52": [9.46, 11.41, 1.33], "O53": [9.42, 10.22, 6.47], "O54": [11.48, 5.94, 9.88], "O55": [5.78, 5.48, 8.02], "O56": [9.65, 5.66, 1.39], "O57": [6.95, 8.0, 7.32], "O58": [5.99, 10.86, 4.99], "O59": [8.29, 12.49, 5.51], "O60": [6.77, 7.04, 0.91], "O61": [4.46, 1.14, -0.2], "O62": [4.41, 9.28, 7.78], "O63": [10.13, 8.52, 2.48], "Sr64": [3.89, 3.49, 0.31], "Sr65": [10.22, 7.59, -0.14], "Sr66": [6.01, 0.56, 9.74], "Sr67": [2.36, 1.96, 3.14], "Sr68": [8.29, 5.99, 7.67], "Sr69": [3.59, 9.28, 10.15], "Sr70": [4.72, 6.38, 1.99], "Sr71": [8.01, 7.13, 2.96], "Sr72": [2.77, 2.01, 7.79], "Sr73": [3.09, 5.48, 8.91], "Sr74": [3.0, 9.61, 2.59], "Sr75": [2.31, 8.43, 6.42], "Sr76": [10.79, 1.31, -0.15], "Sr77": [4.66, 5.04, 5.36], "Sr78": [9.36, 1.48, 3.55], "Sr79": [5.55, 1.36, 5.23], "Sr80": [10.24, 8.23, 5.43], "Sr81": [8.5, 9.7, 8.68], "Sr82": [-0.11, 4.65, 6.13], "Sr83": [9.02, 2.29, 7.72], "Sr84": [8.36, 4.29, -0.25], "Ti85": [6.25, 9.88, 3.34], "Ti86": [-0.22, 4.34, 9.6], "Ti87": [1.97, 5.11, 3.6], "Ti88": [2.22, 7.31, 0.08], "Ti89": [5.35, 7.49, 7.83], "Ti90": [0.61, 7.66, 3.21], "Ti91": [0.2, 7.6, 8.84], "Ti92": [10.5, 12.01, 5.73], "Ti93": [10.42, 4.31, 2.32], "Ti94": [2.57, 0.51, -0.16], "Ti95": [5.1, 0.06, 1.31], "Ti96": [4.94, 10.64, 6.63], "Ti97": [9.34, 10.14, 2.73], "Ti98": [2.25, -0.34, 5.41], "Ti99": [7.82, 10.8, 5.8], "Ti100": [5.7, 3.65, 8.21], "Ti101": [0.48, 11.2, 8.55], "Ti102": [7.86, 11.07, 0.25], "Ti103": [7.96, 4.55, 4.74], "Ti104": [6.44, 2.46, 2.19], "Ta105": [6.66, 7.31, 10.78]}}, "gap_in_hse06_ev": 4.64, "gap_in_r2scan_ev": 3.29, "levels": [{"charges": "+1/0", "above_valence_edge_in_hse06_ev": 3.86, "below_conduction_edge_in_hse06_ev": 0.78, "above_valence_edge_in_r2scan_ev": 3.17, "notes_on_hse06": ["Here a carrier lies mainly on the film's atoms beyond the defect's first neighbours at charge 0, in a trap that the film has anyway or that the defect made."]}, {"charges": "0/−1", "above_valence_edge_in_hse06_ev": 3.98, "below_conduction_edge_in_hse06_ev": 0.66, "above_valence_edge_in_r2scan_ev": 3.28, "notes_on_hse06": ["Here a carrier lies mainly on the film's atoms beyond the defect's first neighbours at charge 0 and −1, in a trap that the film has anyway or that the defect made."]}], "states_in_hse06": [{"charge": "+1", "unpaired_electrons": 0, "lowest_of_the_charges_tried_at_fermi_levels": "below 3.86 eV", "formation_energy_in_r2scan_ev": -1.39, "correction_included_in_hse06_ev": 0.17, "bonds_of_the_added_Ta": "O at 1.82, O at 1.85, O at 1.91, O at 1.92, O at 2.30 Å", "other_minima": [{"uncorrected_energy_over_this_in_hse06_ev": 0.11, "unpaired_electrons": 0}], "unpaired_electrons_tried_in_either_method": [0], "starts": {"HSE06": 2, "r²SCAN": 8}, "largest_force_ev_per_angstrom": 0.019, "relaxed_positions_of_atoms_that_moved_over_0.15_angstrom": {"O2": [9.94, 2.89, 1.56], "O5": [6.71, 5.37, 3.75], "O7": [7.46, 4.14, 6.35], "O10": [8.85, 6.28, 5.21], "O16": [4.66, 0.08, 7.64], "O19": [7.83, 5.95, 10.1], "O21": [0.85, 3.9, 3.31], "O23": [4.9, 7.33, 9.75], "O24": [3.57, 4.47, 3.13], "O30": [6.74, 10.53, 7.33], "O34": [4.9, 2.92, 6.81], "O35": [4.95, 7.25, 6.08], "O37": [5.46, 8.41, 3.2], "O40": [10.58, 0.13, 8.17], "O45": [2.41, 5.26, 5.52], "O55": [5.36, 5.47, 7.98], "O57": [7.01, 7.88, 8.3], "O59": [8.2, 12.42, 5.63], "O60": [6.76, 7.16, 0.77], "O62": [4.28, 9.11, 7.78], "Sr73": [3.03, 5.39, 9.09], "Sr75": [2.57, 7.92, 5.91], "Sr77": [4.92, 4.95, 5.39], "Sr81": [8.68, 9.79, 8.71], "Sr82": [0.06, 4.59, 6.19], "Sr84": [8.48, 4.18, -0.18], "Ti87": [2.1, 5.27, 3.77], "Ti93": [10.52, 4.35, 2.45], "Ti96": [4.86, 10.46, 6.61], "Ti103": [8.03, 4.69, 4.75], "Ta105": [6.67, 7.33, 10.51]}}, {"charge": "0", "unpaired_electrons": 1, "carriers": "some trapped elsewhere in the film", "lowest_of_the_charges_tried_at_fermi_levels": "above 3.86 eV and below 3.98 eV", "formation_energy_in_r2scan_ev": 1.78, "bonds_of_the_added_Ta": "O at 1.82, O at 1.85, O at 1.91, O at 1.92, O at 2.30 Å", "atoms_with_most_spin": [{"atom": "Ti92", "spin": 0.82, "from_the_added_atom_angstrom": 7.6, "bonds": "O at 1.81, O at 2.02, O at 2.06, O at 2.13, O at 2.16, O at 2.36 Å"}], "other_minima": [{"uncorrected_energy_over_this_in_hse06_ev": 0.09, "unpaired_electrons": 1}], "unpaired_electrons_tried_in_either_method": [1], "starts": {"HSE06": 3, "r²SCAN": 12}, "largest_force_ev_per_angstrom": 0.039, "relaxed_positions_of_atoms_that_moved_over_0.15_angstrom": {"O2": [9.95, 2.87, 1.54], "O5": [6.68, 5.39, 3.74], "O7": [7.43, 4.14, 6.33], "O10": [8.82, 6.28, 5.2], "O16": [4.65, 0.08, 7.65], "O19": [7.81, 5.95, 10.1], "O21": [0.84, 3.89, 3.31], "O23": [4.89, 7.33, 9.75], "O24": [3.55, 4.49, 3.12], "O30": [6.74, 10.54, 7.31], "O34": [4.89, 2.93, 6.81], "O35": [4.91, 7.25, 6.09], "O36": [10.72, 1.81, 5.81], "O37": [5.45, 8.41, 3.18], "O40": [10.59, 0.13, 8.35], "O45": [2.38, 5.26, 5.52], "O48": [1.02, -0.32, 6.96], "O55": [5.36, 5.47, 7.98], "O57": [6.99, 7.88, 8.29], "O59": [8.09, 12.45, 5.54], "O60": [6.74, 7.2, 0.76], "O62": [4.28, 9.11, 7.79], "Sr73": [3.02, 5.39, 9.09], "Sr75": [2.54, 7.92, 5.91], "Sr77": [4.9, 4.96, 5.39], "Sr81": [8.71, 9.82, 8.69], "Sr82": [0.03, 4.53, 6.19], "Sr84": [8.48, 4.16, -0.2], "Ti87": [2.08, 5.27, 3.77], "Ti96": [4.85, 10.46, 6.61], "Ti103": [8.0, 4.69, 4.73], "Ta105": [6.66, 7.35, 10.5]}}, {"charge": "−1", "unpaired_electrons": 2, "carriers": "some trapped elsewhere in the film", "lowest_of_the_charges_tried_at_fermi_levels": "above 3.98 eV", "formation_energy_in_r2scan_ev": 5.06, "correction_included_in_hse06_ev": 0.07, "bonds_of_the_added_Ta": "O at 1.82, O at 1.86, O at 1.91, O at 1.92, O at 2.30 Å", "atoms_with_most_spin": [{"atom": "Ti92", "spin": 0.82, "from_the_added_atom_angstrom": 7.6, "bonds": "O at 1.82, O at 2.01, O at 2.05, O at 2.12, O at 2.17, O at 2.36 Å"}, {"atom": "Ti95", "spin": 0.77, "from_the_added_atom_angstrom": 5.2, "bonds": "O at 1.93, O at 1.95, O at 2.04, O at 2.10, O at 2.11, O at 2.16 Å"}], "other_minima": [{"uncorrected_energy_over_this_in_hse06_ev": 0.12, "unpaired_electrons": 2}], "unpaired_electrons_tried_in_either_method": [0, 2], "starts": {"HSE06": 3, "r²SCAN": 17}, "largest_force_ev_per_angstrom": 0.039, "relaxed_positions_of_atoms_that_moved_over_0.15_angstrom": {"O2": [9.96, 2.87, 1.54], "O5": [6.68, 5.41, 3.74], "O7": [7.43, 4.16, 6.31], "O10": [8.83, 6.29, 5.19], "O13": [4.71, 1.88, 2.53], "O16": [4.65, 0.07, 7.64], "O19": [7.82, 5.93, 10.08], "O20": [3.34, 10.24, 5.37], "O21": [0.84, 3.91, 3.3], "O22": [0.52, 9.43, 8.22], "O23": [4.9, 7.31, 9.74], "O24": [3.55, 4.54, 3.12], "O30": [6.74, 10.54, 7.32], "O34": [4.89, 2.91, 6.8], "O35": [4.91, 7.24, 6.09], "O36": [10.7, 1.84, 5.78], "O37": [5.47, 8.41, 3.16], "O40": [10.61, 0.19, 8.31], "O42": [2.41, 7.09, 3.29], "O45": [2.38, 5.26, 5.52], "O48": [1.0, -0.31, 6.94], "O51": [6.02, 10.89, -0.41], "O55": [5.34, 5.46, 7.97], "O57": [6.99, 7.87, 8.28], "O58": [5.9, 10.73, 5.0], "O59": [8.08, 12.45, 5.53], "O60": [6.76, 7.18, 0.76], "O62": [4.28, 9.1, 7.79], "Sr73": [3.0, 5.39, 9.07], "Sr75": [2.54, 7.92, 5.9], "Sr77": [4.9, 4.94, 5.37], "Sr79": [5.51, 1.21, 5.18], "Sr81": [8.71, 9.81, 8.7], "Sr82": [0.03, 4.51, 6.18], "Sr84": [8.46, 4.14, -0.2], "Ti87": [2.07, 5.3, 3.77], "Ti96": [4.85, 10.45, 6.61], "Ti103": [8.0, 4.7, 4.72], "Ta105": [6.67, 7.34, 10.49]}}]}